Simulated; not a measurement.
{"formula": "BaZnF4", "space_group": "Cmc2_1", "property": "Bader charges", "method": {"name": "r²SCAN, with Bader's analysis of the density", "program": "our DFT code", "known_error": "In our tests on over 100 crystals, our DFT code's and VASP's mean charges of an element differed by 0.01 e in the median, and by about 0.3 e at most, in perchlorates, where our DFT code's match a calculation with all the electrons."}, "notes": ["A Bader charge is not an oxidation state: in a salt it's usually smaller, and in an alloy it also counts how the atoms share the space.", "Our own script averages the atoms' charges, and gives any maximum of the density on a bond between two like atoms of a non-metal or metalloid to those atoms.", "The remaining notes are on the crystal's structure and ground state.", "The gap of a halide in r²SCAN is typically 25 to 35% too narrow, by our tests."], "structure": {"cell": {"a": 4.212, "b": 14.5, "c": 5.822}, "sites": [["Ba", "4a", 0, 0.1464, 0], ["Zn", "4a", 0, 0.4121, 0.0375], ["F", "4a", 0, 0.0779, 0.5483], ["F", "4a", 0, 0.3012, 0.2396], ["F", "4a", 0, 0.3311, 0.7672], ["F", "4a", 0, 0.4718, 0.3612]], "relaxed_in": "r²SCAN", "starting_structure": "a measured one from the Crystallography Open Database"}, "values": {"mean_charges_e": {"Ba": 1.74, "Zn": 1.5, "F": -0.81}, "mean_basin_volumes_Å3": {"Ba": 23.4, "Zn": 8.6, "F": 14.2}}, "ground_state": {"method": "r²SCAN", "program": "our DFT code", "energy_above_hull_meV_per_atom": 2, "magnetic_order": "none"}, "run_times": {"this_property": ["Our DFT code, r²SCAN single point with Bader charges (12 atoms, 216 k-points): 32 s on 4 vCPUs (Intel Xeon)."]}}